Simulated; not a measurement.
{"material": "amorphous B₀.₅Sc₀.₅O₁.₂₉N₀.₁₄ on 4H-SiC", "family": "amorphous insulators on GaN and silicon carbide", "design": {"channel": "4H-SiC", "host": "Sc", "guest": "B", "share": 0.5, "nitrogen": 0.1}, "what": "one cell of amorphous B₀.₅Sc₀.₅O₁.₂₉N₀.₁₄", "formula": "Sc25B25N8O63", "method": "Quenched from the melt with the learned potential PET-MAD, which also gave the vibrations, and relaxed with its cell in r²SCAN (our DFT code). The gap with vibrations is from one snapshot, so its difference from the gap at rest is noisy. A gap is at Γ. It passes over one filled level for every 20 anions, and up to as many empty ones that are spread over fewer than ten atoms. The optical permittivity is from r²SCAN in VASP.", "check_against_measurements": {"summary": "Barriers for holes were compared with 18 photoemission values from three groups, mostly of simple oxides on GaN. A change of insulator within one group's values was 0.63 eV off, against 1.03 eV for predicting no change, but among the metal oxides alone it was hardly better than predicting no change. Barriers for electrons failed the same check (1.6 eV off, no better than no change), and oxynitrides, the interface's own dipole and the other properties are unchecked.", "properties": {"barrier for holes": {"bar": "missed, with an error in a change of 0.63 eV, where 0.5 was allowed and predicting no change gives 1.03", "least_change_taken_as_resolved": "0.65 eV"}}, "failed": {"barrier for electrons": "an error in a change of 1.63 eV, against a bar of 0.50 and 1.60 for predicting no change"}}, "known_limit": "Against 12 measured cases on GaN and SiC, ten of this method's conduction edges were within about 0.8 eV, as often high as low. MgO's was about 3 eV too low, and that of an oxide of Al and Ti 1.5 eV too high. So a change in the barrier for electrons between insulators was no better than predicting none.", "caveats": ["By our own rule, a cell is partly crystallised if its cations' strongest Bragg peak is over half a perfect crystal's. Glassy ones have 0.15 to 0.4 of it, and some lie between.", "The hybrid's gaps of these glasses can miss those of real films by about 2 eV either way. Silica's is 9.9 eV against a measured 8.9 (Afanas'ev and Stesmans, 2000), and MgO's barriers on GaN are 2.3 eV for holes and 0.1 for electrons, against a measured 1.2 and 2.8 (Supardan and colleagues, 2019)."], "quench_ps": 14.4, "partly_crystallised": false, "density_g_cm3": 2.705, "optical_permittivity_zz": 3.229, "gap_ev": {"r2scan": 4.179, "hse06": 5.2, "dielectric_dependent_pbe0": 6.564, "dielectric_dependent_pbe0_with_vibrations": 6.28}, "cations": {"B": {"anions_around": 2.88, "median_bond_angstrom": 1.383}, "Sc": {"anions_around": 6.08, "median_bond_angstrom": 2.144}}, "largest_force_left_ev_angstrom": 0.04, "structure_from_learned_potential": {"lattice_angstrom": [[11.719, 0.0, 0.0], [0.0, 11.719, 0.0], [0.0, 0.0, 11.719]], "sites_fractional": [["N", 0.8877, 0.2581, 0.8038], ["O", 0.4993, 0.7114, 0.3485], ["N", 0.769, 0.732, 0.8311], ["O", 0.6574, 0.938, 0.7487], ["N", 0.591, 0.6404, 0.7715], ["O", 0.1698, 0.8815, 0.7249], ["O", 0.4127, 0.0931, 0.0322], ["Sc", 0.9484, 0.9605, 0.1851], ["Sc", 0.852, 0.7868, 0.5403], ["Sc", 0.4844, 0.0707, 0.4501], ["O", 0.5041, 0.426, 0.9414], ["N", 0.9592, 0.0515, 0.3511], ["O", 0.396, 0.5921, 0.229], ["O", 0.4037, 0.9454, 0.3465], ["B", 0.6579, 0.3932, 0.1712], ["O", 0.6271, 0.7748, 0.1533], ["Sc", 0.6761, 0.6349, 0.3238], ["B", 0.1561, 0.3884, 0.3363], ["Sc", 0.7994, 0.2256, 0.9984], ["Sc", 0.627, 0.732, 0.9552], ["O", 0.6515, 0.2831, 0.3386], ["Sc", 0.4584, 0.7569, 0.1649], ["Sc", 0.6961, 0.0545, 0.6239], ["B", 0.886, 0.0097, 0.4235], ["Sc", 0.7714, 0.4477, 0.5513], ["Sc", 0.3901, 0.4081, 0.799], ["B", 0.5419, 0.2496, 0.7639], ["O", 0.9764, 0.7932, 0.2825], ["O", 0.873, 0.1286, 0.1275], ["B", 0.8243, 0.9563, 0.9836], ["B", 0.7011, 0.6887, 0.7355], ["B", 0.8588, 0.7845, 0.7871], ["O", 0.344, 0.3595, 0.0901], ["O", 0.4778, 0.9409, 0.9055], ["Sc", 0.8042, 0.5336, 0.0924], ["Sc", 0.3676, 0.0745, 0.2001], ["B", 0.2091, 0.598, 0.8816], ["O", 0.3432, 0.1326, 0.5128], ["O", 0.9541, 0.5776, 0.0006], ["N", 0.1103, 0.656, 0.8659], ["Sc", 0.0468, 0.317, 0.5072], ["O", 0.6332, 0.1545, 0.491], ["B", 0.6918, 0.2423, 0.4409], ["N", 0.9402, 0.8237, 0.7201], ["O", 0.8104, 0.0533, 0.9157], ["B", 0.4939, 0.6383, 0.6936], ["O", 0.7649, 0.3667, 0.1335], ["O", 0.2232, 0.0031, 0.2851], ["O", 0.7418, 0.6924, 0.6261], ["Sc", 0.0893, 0.7698, 0.4123], ["B", 0.2328, 0.1207, 0.536], ["O", 0.7981, 0.7495, 0.3837], ["B", 0.565, 0.2506, 0.2636], ["B", 0.914, 0.1494, 0.7577], ["O", 0.2652, 0.2142, 0.2132], ["O", 0.6364, 0.5098, 0.193], ["O", 0.0957, 0.2986, 0.6727], ["O", 0.4004, 0.9107, 0.0999], ["Sc", 0.2681, 0.5308, 0.5631], ["O", 0.4809, 0.7345, 0.625], ["O", 0.2214, 0.7064, 0.5525], ["B", 0.0108, 0.5524, 0.5682], ["Sc", 0.1119, 0.1419, 0.3024], ["O", 0.9965, 0.2469, 0.0207], ["O", 0.3426, 0.9066, 0.6154], ["O", 0.4114, 0.556, 0.6868], ["O", 0.0681, 0.0938, 0.141], ["B", 0.0255, 0.6201, 0.9354], ["B", 0.2415, 0.9418, 0.6564], ["O", 0.6351, 0.1845, 0.9794], ["O", 0.6829, 0.5293, 0.4433], ["O", 0.8689, 0.0869, 0.6705], ["O", 0.9869, 0.6612, 0.5262], ["O", 0.1925, 0.0458, 0.6225], ["Sc", 0.6441, 0.4782, 0.8488], ["O", 0.2147, 0.3284, 0.8313], ["O", 0.7805, 0.3858, 0.9155], ["B", 0.2797, 0.3269, 0.1803], ["O", 0.6911, 0.5821, 0.9844], ["Sc", 0.0181, 0.9772, 0.6714], ["O", 0.7832, 0.2905, 0.4936], ["O", 0.2297, 0.41, 0.2494], ["Sc", 0.5042, 0.8923, 0.6983], ["O", 0.4434, 0.2361, 0.8291], ["O", 0.1468, 0.1732, 0.4774], ["O", 0.7831, 0.4354, 0.726], ["Sc", 0.0589, 0.2528, 0.8624], ["O", 0.0661, 0.3125, 0.327], ["Sc", 0.6387, 0.0342, 0.8924], ["O", 0.0356, 0.871, 0.5283], ["O", 0.8011, 0.861, 0.2074], ["B", 0.429, 0.9772, 0.0056], ["O", 0.0992, 0.5482, 0.6444], ["B", 0.8203, 0.3589, 0.8066], ["O", 0.1671, 0.4359, 0.4441], ["O", 0.5559, 0.9622, 0.5569], ["N", 0.5565, 0.3215, 0.1648], ["O", 0.2848, 0.3806, 0.6523], ["O", 0.828, 0.6509, 0.2149], ["O", 0.2983, 0.5437, 0.8925], ["O", 0.2518, 0.8144, 0.3592], ["O", 0.9267, 0.9209, 0.022], ["B", 0.7142, 0.8503, 0.1274], ["B", 0.8563, 0.7575, 0.2734], ["Sc", 0.3738, 0.7702, 0.4926], ["B", 0.1975, 0.3354, 0.715], ["O", 0.5593, 0.362, 0.7313], ["B", 0.9816, 0.1589, 0.097], ["O", 0.8146, 0.9641, 0.4957], ["N", 0.7147, 0.8998, 0.016], ["Sc", 0.0943, 0.7312, 0.6723], ["O", 0.3686, 0.5905, 0.4362], ["O", 0.4756, 0.6649, 0.03], ["Sc", 0.468, 0.4984, 0.0969], ["Sc", 0.4829, 0.2556, 0.0042], ["B", 0.2893, 0.921, 0.3323], ["O", 0.4991, 0.1537, 0.2857], ["O", 0.9468, 0.4611, 0.5356], ["B", 0.4215, 0.6207, 0.3381], ["O", 0.0198, 0.1018, 0.7969], ["O", 0.6119, 0.1581, 0.7415]]}, "structure_after_r2scan": {"lattice_angstrom": [[11.488, 0.013, 0.033], [0.013, 11.622, -0.289], [0.033, -0.289, 11.566]], "sites_fractional": [["N", 0.8865, 0.2548, 0.8265], ["O", 0.4956, 0.7024, 0.3494], ["N", 0.7619, 0.7327, 0.8267], ["O", 0.6675, 0.9398, 0.7514], ["N", 0.5943, 0.6154, 0.7612], ["O", 0.1786, 0.8931, 0.7229], ["O", 0.4577, 0.085, 0.025], ["Sc", 0.9493, 0.956, 0.188], ["Sc", 0.8537, 0.7748, 0.5409], ["Sc", 0.5019, 0.065, 0.4491], ["O", 0.4985, 0.4263, 0.9407], ["N", 0.9665, 0.0505, 0.3581], ["O", 0.3658, 0.6139, 0.2199], ["O", 0.4195, 0.9379, 0.3266], ["B", 0.6401, 0.3971, 0.1686], ["O", 0.6173, 0.7848, 0.1605], ["Sc", 0.6679, 0.6244, 0.3156], ["B", 0.1396, 0.3869, 0.3382], ["Sc", 0.8023, 0.2421, 0.0101], ["Sc", 0.6171, 0.7442, 0.9579], ["O", 0.6952, 0.2524, 0.3279], ["Sc", 0.4464, 0.7751, 0.178], ["Sc", 0.7036, 0.0494, 0.6254], ["B", 0.8955, 0.0027, 0.4295], ["Sc", 0.7623, 0.46, 0.5557], ["Sc", 0.3771, 0.4038, 0.7948], ["B", 0.5164, 0.2355, 0.7618], ["O", 0.9745, 0.7881, 0.2834], ["O", 0.8684, 0.1347, 0.136], ["B", 0.8181, 0.9607, 0.9899], ["B", 0.7056, 0.6678, 0.733], ["B", 0.8546, 0.787, 0.7866], ["O", 0.3438, 0.3659, 0.0927], ["O", 0.4801, 0.92, 0.8943], ["Sc", 0.8094, 0.5401, 0.0677], ["Sc", 0.3858, 0.0728, 0.1979], ["B", 0.2255, 0.6121, 0.8972], ["O", 0.3509, 0.1292, 0.4999], ["O", 0.9601, 0.6117, 0.9922], ["N", 0.1346, 0.6795, 0.8713], ["Sc", 0.0058, 0.3052, 0.5037], ["O", 0.6532, 0.1574, 0.498], ["B", 0.724, 0.2305, 0.4385], ["N", 0.9403, 0.8252, 0.722], ["O", 0.8048, 0.0573, 0.9246], ["B", 0.4903, 0.6291, 0.6954], ["O", 0.7553, 0.3892, 0.1337], ["O", 0.2341, 0.0031, 0.284], ["O", 0.7582, 0.6521, 0.6242], ["Sc", 0.0957, 0.7632, 0.4088], ["B", 0.2382, 0.1276, 0.5303], ["O", 0.7911, 0.7427, 0.3847], ["B", 0.5976, 0.2251, 0.2609], ["B", 0.9174, 0.1477, 0.7717], ["O", 0.2791, 0.2133, 0.2105], ["O", 0.591, 0.5074, 0.1868], ["O", 0.072, 0.303, 0.6696], ["O", 0.3879, 0.9154, 0.0891], ["Sc", 0.2618, 0.5225, 0.5566], ["O", 0.4808, 0.7316, 0.6367], ["O", 0.225, 0.7037, 0.5494], ["B", 0.0113, 0.5543, 0.5705], ["Sc", 0.1209, 0.1405, 0.3037], ["O", 0.0005, 0.2536, 0.04], ["O", 0.3504, 0.9135, 0.606], ["O", 0.3975, 0.5547, 0.6909], ["O", 0.0673, 0.0897, 0.1423], ["B", 0.0404, 0.6493, 0.9339], ["B", 0.2481, 0.952, 0.6507], ["O", 0.6428, 0.2194, 0.9467], ["O", 0.6797, 0.5118, 0.427], ["O", 0.8739, 0.0903, 0.6761], ["O", 0.9938, 0.6592, 0.5195], ["O", 0.1975, 0.0552, 0.6186], ["Sc", 0.6416, 0.4674, 0.8513], ["O", 0.1976, 0.3486, 0.827], ["O", 0.8085, 0.4156, 0.9229], ["B", 0.2813, 0.3283, 0.1832], ["O", 0.675, 0.59, 0.9855], ["Sc", 0.0214, 0.9801, 0.6705], ["O", 0.8168, 0.2869, 0.492], ["O", 0.2183, 0.407, 0.2522], ["Sc", 0.5095, 0.899, 0.7005], ["O", 0.4182, 0.2331, 0.8333], ["O", 0.1516, 0.1838, 0.4768], ["O", 0.7728, 0.4101, 0.7264], ["Sc", 0.061, 0.2569, 0.8797], ["O", 0.0526, 0.3057, 0.3243], ["Sc", 0.6325, 0.0472, 0.8961], ["O", 0.0422, 0.8684, 0.5286], ["O", 0.7978, 0.8642, 0.2158], ["B", 0.4376, 0.9679, 0.9969], ["O", 0.0973, 0.555, 0.6522], ["B", 0.8283, 0.3604, 0.8145], ["O", 0.1441, 0.4422, 0.4449], ["O", 0.5705, 0.9506, 0.5495], ["N", 0.5682, 0.2958, 0.1715], ["O", 0.2711, 0.3729, 0.6437], ["O", 0.8192, 0.6514, 0.2052], ["O", 0.3042, 0.5446, 0.9226], ["O", 0.2606, 0.8169, 0.3612], ["O", 0.9223, 0.9192, 0.0218], ["B", 0.7075, 0.8578, 0.136], ["B", 0.8504, 0.7553, 0.2731], ["Sc", 0.3795, 0.7622, 0.4971], ["B", 0.1763, 0.3415, 0.7074], ["O", 0.5413, 0.3448, 0.7268], ["B", 0.9799, 0.1608, 0.1077], ["O", 0.8245, 0.9548, 0.5011], ["N", 0.7066, 0.9088, 0.0262], ["Sc", 0.1035, 0.7368, 0.6756], ["O", 0.3655, 0.5757, 0.4272], ["O", 0.4604, 0.6901, 0.0274], ["Sc", 0.4386, 0.5276, 0.0748], ["Sc", 0.4828, 0.2634, 0.0083], ["B", 0.3001, 0.9207, 0.3287], ["O", 0.5294, 0.1289, 0.2862], ["O", 0.9374, 0.4668, 0.5457], ["B", 0.4082, 0.6178, 0.3295], ["O", 0.0251, 0.1024, 0.8084], ["O", 0.5759, 0.1342, 0.7355]]}, "run_times": ["r²SCAN and HSE06 on the channel's crystal in our DFT code (8 atoms): 8 s on 16 vCPUs (Intel Xeon).", "melt, quench and vibrations of the glass with PET-MAD, 6 runs (121 atoms): 3,296 to 3,415 s each on 4 vCPUs (AMD EPYC).", "r²SCAN relaxation of the glass in our DFT code, 6 runs (121 atoms): 228 to 532 s each on 16 vCPUs (AMD EPYC).", "levels of the glass in our DFT code, once with HSE06 and twice with dielectric-dependent PBE0, 6 runs (121 atoms): 295 to 1,188 s each on 16 vCPUs (AMD EPYC, Intel Xeon).", "melt and quench of the insulator on the channel with PET-MAD, 10 runs (291 atoms): 1,593 to 5,458 s each on 16 vCPUs (AMD EPYC).", "r²SCAN relaxation of the stack in our DFT code, 10 runs (387 atoms): 239 to 724 s each on 16 vCPUs (AMD EPYC, Intel Xeon)."]}